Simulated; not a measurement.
{"formula": "Ga3AlP4", "space_group": "P-43m", "property": "a dopant's or impurity's charge states, levels and formation energy", "of": {"defect": "Zr on Al's site"}, "series": ["Guests on Al's site in Ga3AlP4 (P-43m)", "Zr on Al's site in different crystals"], "results": {"r²SCAN": {"method": {"name": "r²SCAN supercell at one k-point, searched from several starting structures in PBEsol, corrected for its size, and set against HSE06's band edges, with the energies of the states that are stable or nearly so from a larger supercell of 96 atoms", "program": "VASP 6.6.1 for the supercells and the alignment of the band edges, and our DFT code for the host's permittivities, gap in HSE06 and competing phases, with our own scripts for the search, the relaxations and the size correction", "known_error": "As it's run here, against 33 measured levels of 4d and 5d metals on a site (21 in Si or Ge), this method was 0.18 eV off on average, or 14% of the gap (35% at worst), and mostly too high, where guessing mid-gap is 26% off. Any that it didn't find in the gap (5) count as at its edge. That passed our mark. As it's run here, 16 levels of single donors were 0.12 eV from measured ones on average, or 39% of their mean depth. It gave no value for 4 more, which may be the harder ones. The tests of the method as it's run here weren't blind: the calculation, and our rules for which values count, were refined after results on those cases had been seen, though nothing was fitted to them. With earlier builds and no larger supercell, a blind test missed our pass mark on 20 donors, whose depths were 0.15 eV from measured ones on average (75% of the mean depth). Formation energies were checked only for 8 interstitial 3d metals in Si, and were 0.43 eV (16%) from measured ones on average, and mostly too low.", "formation_energies": "They are VASP's, all lowered by 0.01 eV, which is our DFT code's difference from it on single points at a charge of +1, each with its own elements. That is because VASP's PAW files here are lighter."}, "values": {"host_band_gap_in_HSE06_eV": 2.29, "stable_charges": [1, 0, -1], "transition_levels": [{"charges": "+1/0", "above_valence_band_eV": 1.46, "below_conduction_band_eV": 0.83}, {"charges": "0/-1", "above_valence_band_eV": 2.04, "below_conduction_band_eV": 0.25}], "formation_energy_with_fermi_level_at_valence_band_top_eV": {"+1": 1.5, "0": 2.96, "-1": 5.0, "-2": 7.79}, "formation_energy_with_fermi_level_in_mid_gap_eV": 2.64, "growth_for_these_energies": {"favours_the_defect": "most", "chemical_potentials_from_elements_at_0_K_eV": {"Zr": -2.99, "Al": -1.35}, "in_equilibrium_with": ["solid AlP from the Materials Project", "solid ZrP from the Materials Project"]}, "unpaired_electrons": {"+1": 0, "0": 1, "-1": 2}, "capture_of_a_carrier": {"charge_before": 0, "captures": "hole", "zero_phonon_line_eV": 1.46, "relaxation_energy_eV": 0.1, "mean_phonon_energy_meV": null, "huang_rhys_factor": null, "classical_barrier_to_nonradiative_capture_eV": null, "emission_peak_if_radiative_eV": 1.36, "emission_width_at_300_K_eV": 0.17}}, "bader_charges": {"method": "Bader's partition of r²SCAN's density in our DFT code, on VASP's structures and spins, in units of e. They are usually much smaller than formal charges.", "by_the_cell's_charge": {"+1": {"guest": 1.89, "atom_that_it_replaces": 2.21, "nearest_neighbours": [{"element": "P", "count": 4, "mean_charge": -1.09, "in_the_perfect_crystal": -1.24}]}, "0": {"guest": 1.7, "atom_that_it_replaces": 2.21, "nearest_neighbours": [{"element": "P", "count": 4, "mean_charge": -1.1, "in_the_perfect_crystal": -1.24}]}, "−1": {"guest": 1.52, "atom_that_it_replaces": 2.21, "nearest_neighbours": [{"element": "P", "count": 4, "mean_charge": -1.11, "in_the_perfect_crystal": -1.24}]}}}, "second_code": {"method": "Our DFT code repeated the stable states in r²SCAN as single points on VASP's structures and spins, with its own PAW files and its own energies of the elements. It then searched each for a lower electronic state, with the spin free and the atoms held. The structures, the band edges, any change in a larger supercell and any hydrogen-like estimate are taken from the first calculation, so those aren't checked.", "levels_above_valence_band": {"(+1/0)": {"VASP_eV": 1.46, "dft_eV": 1.46, "difference_as_percent_of_the_gap": -0.1}, "(0/−1)": {"VASP_eV": 2.04, "dft_eV": 2.03, "difference_as_percent_of_the_gap": -0.3}}, "formation_energy_from_the_elements_in_mid_gap": {"VASP_eV": 1.02, "dft_eV": 1.01, "difference_as_percent": -0.5}, "search_by_charge": {"+1": "It found no state more than 0.05 eV lower.", "0": "It found no state more than 0.05 eV lower.", "−1": "It found no state more than 0.05 eV lower."}}, "g0w0": {"method": "Our DFT code ran G₀W₀ from r²SCAN, without spin–orbit coupling, on the host's own cell, with a k-mesh of 3×3×3, and on the defect's closed shells, with the supercell's 48 sites and one k-point. A closed shell's quasiparticle gives the level with the atoms held, and our own code corrects that for the cell's size, taking its charge as a point. VASP's energy of the relaxation that follows is added where an electron leaves, and subtracted where one arrives. A level that takes several electrons at once is the mean of its steps. These levels weren't converged in the cell's size or checked against measurements, and a d or f level can depend strongly on the functional from which G₀W₀ starts.", "host's_gap_eV": 2.5, "levels": {"(+1/0)": {"r²SCAN's_level_as_percent_of_HSE06's_gap": 64, "G₀W₀'s_level_above_its_valence_band_eV": 1.67, "as_percent_of_its_gap": 67, "steps": [{"from_charge": 1, "to_charge": 0, "G₀W₀'s_level_with_the_atoms_held_eV": 1.73, "r²SCAN's_relaxation_energy_eV": 0.1, "change_in_a_larger_supercell_eV": 0.04}]}}}}, "HSE06": {"method": {"name": "HSE06 supercell at one k-point, with the atoms relaxed from where r²SCAN left them after a search in PBEsol, and corrected for its size, with r²SCAN's changes of energy in a larger supercell of 96 atoms", "program": "Our DFT code, after the semilocal runs in VASP 6.6.1, with our own scripts for the search, the relaxations and the size correction", "known_error": "As it's run here, against 33 measured levels of 4d and 5d metals on a site (21 in Si or Ge), this method was 0.12 eV off on average, or 10% of the gap (32% at worst), and mostly too high, where guessing mid-gap is 26% off. Any that it didn't find in the gap (6) count as at its edge. That passed our mark. As it's run here, 19 levels of single donors were 0.10 eV from measured ones on average, or 32% of their mean depth. It gave no value for 1 more, which may be the harder ones. The tests of the method as it's run here weren't blind: the calculation, and our rules for which values count, were refined after results on those cases had been seen, though nothing was fitted to them. With an earlier build of VASP, no larger supercell and the atoms held, a blind test missed our pass mark on 20 donors, whose depths were 0.13 eV from measured ones on average (59% of the mean depth)."}, "values": {"host_band_gap_eV": 2.29, "stable_charges": [1, 0, -1], "transition_levels": [{"charges": "+1/0", "above_valence_band_eV": 1.43, "below_conduction_band_eV": 0.86}, {"charges": "0/-1", "above_valence_band_eV": 2.11, "below_conduction_band_eV": 0.18}], "capture_of_a_carrier": {"charge_before": 0, "captures": "hole", "zero_phonon_line_eV": 1.43, "relaxation_energy_eV": 0.11, "mean_phonon_energy_meV": null, "huang_rhys_factor": null, "classical_barrier_to_nonradiative_capture_eV": null, "emission_peak_if_radiative_eV": 1.32, "emission_width_at_300_K_eV": 0.18}}}, "DD-RSH-CAM": {"method": {"name": "DD-RSH-CAM supercell at one k-point, with the atoms relaxed from where r²SCAN left them after a search in PBEsol, and corrected for its size, with r²SCAN's changes of energy in a larger supercell of 96 atoms", "program": "Our DFT code, after the semilocal runs in VASP 6.6.1, with our own scripts for the search, the relaxations and the size correction", "known_error": "As it's run here, against 31 measured levels of 4d and 5d metals on a site (21 in Si or Ge), this method was 0.17 eV off on average, or 13% of the gap (32% at worst), and mostly too high, where guessing mid-gap is 25% off. Any that it didn't find in the gap (6) count as at its edge. That passed our mark. It gave no value for 2 more. As it's run here, 20 levels of single donors were 0.15 eV from measured ones on average, or 50% of their mean depth, and mostly too deep. The tests of the method as it's run here weren't blind: the calculation, and our rules for which values count, were refined after results on those cases had been seen, though nothing was fitted to them. With an earlier build of VASP, no larger supercell and the atoms held, a blind test missed our pass mark on 17 donors, whose depths were 0.19 eV from measured ones on average (79% of the mean depth)."}, "values": {"host_band_gap_eV": 2.37, "stable_charges": [1, 0, -1], "transition_levels": [{"charges": "+1/0", "above_valence_band_eV": 1.53, "below_conduction_band_eV": 0.85}, {"charges": "0/-1", "above_valence_band_eV": 2.18, "below_conduction_band_eV": 0.19}], "capture_of_a_carrier": {"charge_before": 0, "captures": "hole", "zero_phonon_line_eV": 1.53, "relaxation_energy_eV": 0.11, "mean_phonon_energy_meV": null, "huang_rhys_factor": null, "classical_barrier_to_nonradiative_capture_eV": null, "emission_peak_if_radiative_eV": 1.42, "emission_width_at_300_K_eV": 0.18}}}}, "agreement": "The functionals r²SCAN, HSE06 and DD-RSH-CAM agree that this defect can turn positive (a donor level) or negative (an acceptor level), and that it is stable at a charge of +1, 0 and −1. A level counts here however deep it is, and needn't dope the crystal. Of the levels that can be compared, (+1/0) differs most: r²SCAN, HSE06 and DD-RSH-CAM put it 64%, 62% and 65% of the way up their gaps, and differ by 3% of the gap. These results aren't independent: the hybrids start from r²SCAN's structures and spins, or from each other's, and try no other charge, and r²SCAN takes HSE06's band edges.", "formation_energy_from_the_elements_in_mid_gap": {"about": "The guest comes from its element at 0 K, and any atom that it replaces returns to its own, so no compound limits their chemical potentials. The Fermi level is in the middle of HSE06's gap, and each method has its own lowest charge there. The elements have r²SCAN's structures and magnetic orders in each method, but for weak moments and moves worth under 0.05 eV, and any change that r²SCAN found in a larger supercell is added in each. Unless it's noted otherwise, the r²SCAN and rev-vdW-DF2 values are VASP's, shifted by our DFT code's difference from it on single points in r²SCAN. The HSE06 value comes from the same code and supercells as its levels, with no dispersion forces. The rev-vdW-DF2 value comes from single points in VASP on r²SCAN's structures and spins, at each charge within 0.5 eV of the lowest in r²SCAN. HSE06's and rev-vdW-DF2's formation energies haven't been checked against measurements. HSE06's value rests on elemental Zr, and a hybrid is poorly suited to a metal with partly filled d bands.", "r²SCAN": {"program": "VASP, shifted towards our DFT code", "charge": 1, "energy_eV": 1.01}, "HSE06": {"program": "our DFT code", "charge": 1, "energy_eV": 1.11, "by_charge_with_fermi_level_at_valence_band_top_eV": {"+1": -0.04, "0": 1.39, "−1": 3.5}}, "rev-vdW-DF2": {"program": "VASP, shifted towards our DFT code", "charge": 1, "energy_eV": 1.29}, "agreement": {"on_the_sign": "they agree", "spread_eV": 0.28, "spread_as_percent_of_the_mean_size": 25}}, "explaining_quantities": {"about": "These are for the first supercell, and the charges that came out stable, except those whose energy is only an estimate. Each functional relaxes from the last one's structure, and stops once it's predicted to gain under 8 meV more (16 in r²SCAN, after its first step), so distances may be a few hundredths of an Å off its own minimum, or still the last one's. One k-point can split bonds that should be equal, by as much as 6% for a soft centre in a narrow gap, and so a splitting of that size doesn't show a real distortion. A guest's move off its site may be false too. Orbitals are Kohn–Sham ones at the supercell's one k-point, which misses the band edges, and count from that functional's own valence-band top with no correction for the cell's charge, so they aren't transition levels. The nearest atoms needn't all be bonded.", "host_band_edges_on_r²SCAN's_structure_with_the_mean_potentials_aligned": {"r²SCAN": {"valence_band_top_eV": 0.0, "conduction_band_bottom_eV": 1.89}, "HSE06": {"valence_band_top_eV": -0.26, "conduction_band_bottom_eV": 2.03}}, "host_static_permittivity_in_r²SCAN_principal_values": [10.9, 10.9, 10.9], "r²SCAN": {"moments_and_shares": "within VASP's atomic spheres", "nearest_atoms_of_the_replaced_atom_Å": {"P": [2.36, 2.36, 2.36, 2.36]}, "by_charge": {"+1": {"no_atom_moved_in_this_functional": true, "nearest_atoms_Å": {"P": [2.5, 2.51, 2.51, 2.51]}, "guest_off_its_site_Å": 0.03, "largest_move_of_a_host_atom_Å": 0.16, "the_cell's_moment_μB": 0, "highest_filled_orbital": {"eV": -0.72, "percent_on_the_guest": 4}, "lowest_empty_orbital": {"eV": 1.37, "percent_on_the_guest": 67}}, "0": {"nearest_atoms_Å": {"P": [2.53, 2.53, 2.53, 2.53]}, "guest_off_its_site_Å": 0.01, "largest_move_of_a_host_atom_Å": 0.17, "the_cell's_moment_μB": 1, "moment_on_the_guest_μB": 0.49, "highest_filled_orbital": {"eV": 1.27, "percent_on_the_guest": 70}, "lowest_empty_orbital": {"eV": 1.74, "percent_on_the_guest": 65}}, "-1": {"nearest_atoms_Å": {"P": [2.53, 2.53, 2.53, 2.53]}, "guest_off_its_site_Å": 0.01, "largest_move_of_a_host_atom_Å": 0.17, "the_cell's_moment_μB": 2, "moment_on_the_guest_μB": 0.82, "highest_filled_orbital": {"eV": 1.67, "percent_on_the_guest": 68}, "lowest_empty_orbital": {"eV": 2.11, "percent_on_the_guest": 13}}}}, "HSE06": {"moments_and_shares": "Hirshfeld's and Voronoi's, in our DFT code", "nearest_atoms_of_the_replaced_atom_Å": {"P": [2.36, 2.36, 2.36, 2.36]}, "by_charge": {"+1": {"no_atom_moved_in_this_functional": true, "nearest_atoms_Å": {"P": [2.5, 2.51, 2.51, 2.51]}, "guest_off_its_site_Å": 0.03, "largest_move_of_a_host_atom_Å": 0.16, "the_cell's_moment_μB": 0, "highest_filled_orbital": {"eV": -0.76, "percent_on_the_guest": 2}, "lowest_empty_orbital": {"eV": 1.86, "percent_on_the_guest": 44}}, "0": {"nearest_atoms_Å": {"P": [2.51, 2.51, 2.51, 2.51]}, "guest_off_its_site_Å": 0.02, "largest_move_of_a_host_atom_Å": 0.16, "the_cell's_moment_μB": 1, "moment_on_the_guest_μB": 0.61, "highest_filled_orbital": {"eV": 1.22, "percent_on_the_guest": 52}, "lowest_empty_orbital": {"eV": 2.28, "percent_on_the_guest": 33}}, "-1": {"nearest_atoms_Å": {"P": [2.51, 2.51, 2.51, 2.51]}, "guest_off_its_site_Å": 0.02, "largest_move_of_a_host_atom_Å": 0.15, "the_cell's_moment_μB": 2, "moment_on_the_guest_μB": 1.05, "highest_filled_orbital": {"eV": 1.73, "percent_on_the_guest": 48}, "lowest_empty_orbital": {"eV": 2.55, "percent_on_the_guest": 6}}}}, "DD-RSH-CAM": {"moments_and_shares": "Hirshfeld's and Voronoi's, in our DFT code", "nearest_atoms_of_the_replaced_atom_Å": {"P": [2.35, 2.35, 2.35, 2.35]}, "by_charge": {"+1": {"nearest_atoms_Å": {"P": [2.51, 2.51, 2.51, 2.51]}, "guest_off_its_site_Å": 0.02, "largest_move_of_a_host_atom_Å": 0.17, "the_cell's_moment_μB": 0, "highest_filled_orbital": {"eV": -0.74, "percent_on_the_guest": 2}, "lowest_empty_orbital": {"eV": 2.02, "percent_on_the_guest": 44}}, "0": {"nearest_atoms_Å": {"P": [2.51, 2.51, 2.51, 2.51]}, "guest_off_its_site_Å": 0.02, "largest_move_of_a_host_atom_Å": 0.17, "the_cell's_moment_μB": 1, "moment_on_the_guest_μB": 0.61, "highest_filled_orbital": {"eV": 1.25, "percent_on_the_guest": 51}, "lowest_empty_orbital": {"eV": 2.42, "percent_on_the_guest": 33}}, "-1": {"nearest_atoms_Å": {"P": [2.51, 2.51, 2.51, 2.51]}, "guest_off_its_site_Å": 0.02, "largest_move_of_a_host_atom_Å": 0.16, "the_cell's_moment_μB": 2, "moment_on_the_guest_μB": 1.04, "highest_filled_orbital": {"eV": 1.74, "percent_on_the_guest": 48}, "lowest_empty_orbital": {"eV": 2.68, "percent_on_the_guest": 5}}}}}, "structure": {"host": {"relaxed_in": "r²SCAN", "relaxed_by": "our DFT code", "cell": {"a": 5.459}, "sites": [["Ga", "3c", 0, 0.5, 0.5], ["Al", "1a", 0, 0, 0], ["P", "4e", 0.25, 0.25, 0.25]], "starting_structure": "an ordered model of a disordered alloy, made by putting other elements into a structure from the Materials Project or the Crystallography Open Database and relaxing it with the learned potential PET-OMat"}, "defect_in_r²SCAN": {"supercell_vectors_Å": [[-5.459, -5.459, 5.459], [-5.459, 5.459, 5.459], [-5.459, 0.0, -10.919]], "the_16_nearest_atoms_from_the_guest_by_charge_Å": {"+1": [["P", 1.46, 1.43, 1.45], ["P", -1.45, 1.43, -1.47], ["P", 1.42, -1.47, -1.44], ["P", -1.43, -1.48, 1.43], ["Ga", -2.76, -0.01, 2.75], ["Ga", -0.02, 2.75, 2.77], ["Ga", -2.77, 2.74, 0.01], ["Ga", 2.78, 2.75, -0.03], ["Ga", 2.76, -0.01, -2.76], ["Ga", 2.77, -0.05, 2.76], ["Ga", 0.02, 2.75, -2.79], ["Ga", -2.77, -0.05, -2.78], ["Ga", 0.04, -2.8, 2.76], ["Ga", 2.76, -2.8, 0.02], ["Ga", -2.76, -2.8, -0.04], ["Ga", -0.03, -2.8, -2.78]], "0": [["P", 1.46, 1.47, 1.45], ["P", -1.45, 1.47, -1.46], ["P", -1.44, -1.5, 1.44], ["P", 1.44, -1.5, -1.45], ["Ga", -2.74, -0.01, 2.73], ["Ga", 2.75, -0.01, -2.74], ["Ga", 2.75, -0.02, 2.75], ["Ga", -2.74, -0.02, -2.76], ["Ga", 0.01, 2.77, 2.76], ["Ga", 0.0, 2.77, -2.77], ["Ga", -2.77, 2.78, -0.01], ["Ga", 2.78, 2.78, 0.0], ["Ga", 0.01, -2.79, 2.76], ["Ga", -2.77, -2.8, -0.01], ["Ga", 0.0, -2.79, -2.77], ["Ga", 2.77, -2.8, -0.01]], "-1": [["P", 1.47, 1.45, 1.46], ["P", 1.46, -1.46, -1.46], ["P", -1.45, -1.47, 1.45], ["P", -1.46, 1.45, -1.47], ["Ga", -2.75, 2.75, -0.02], ["Ga", 0.02, 2.76, 2.75], ["Ga", -2.76, -0.02, 2.75], ["Ga", 2.76, 2.75, 0.0], ["Ga", 0.0, 2.75, -2.76], ["Ga", -2.75, -2.78, 0.01], ["Ga", 2.77, -0.01, 2.76], ["Ga", 2.77, -0.02, -2.76], ["Ga", -2.75, -0.01, -2.78], ["Ga", 0.0, -2.78, 2.75], ["Ga", 2.76, -2.77, -0.02], ["Ga", 0.02, -2.77, -2.76]]}}}, "notes": {"on all the methods": ["Charges from +1 to −3 were calculated, in a supercell of 48 atoms whose images lie 9.5 Å apart. There, at one mean-value k-point, away from Γ, VASP relaxed 30 defect structures with PBEsol, and then, with r²SCAN, the best at each charge that the defect held. A relaxation stops, often at its first step in the second functional, once it is predicted to gain under 4 meV more in the first or 8 meV in the second (16 after its first step), and that gain is counted. One that runs out of steps may have up to 50 meV left. The size correction (after Kumagai and Oba) uses a static permittivity of 10.9. Of the structures in PBEsol, 12 began from random distortions, at charges of +1, 0 and −1. Where PBEsol left other forms near the best there, the lowest few were relaxed in r²SCAN too. That stage found no clearly lower state that is counted.", "Only the nearest neighbours are listed, so longer bonds may be left out.", "Every value leaves out spin–orbit coupling, which in r²SCAN narrows the host's gap by 0.02 eV (1%).", "The host was relaxed with its symmetry kept. On a coarser k-mesh that both codes took, VASP's gap with the supercell's PAW files differs from our DFT code's in HSE06 by +0.000 eV (+0.0%), and in DD-RSH-CAM by +0.007 eV (+0.3%).", "DD-RSH-CAM's share of exact exchange comes from the electronic permittivity in r²SCAN, and wasn't made self-consistent. Fitted to the screening in the random-phase approximation on r²SCAN's bands, its inverse range is 1.25 Å⁻¹.", "The search can still miss a lower structure. In 91 settled defects of a random sample, twelve further random starting structures at each charge that they held lowered the least energy at some Fermi level by over 0.1 eV in 11, in r²SCAN's first supercell. The median of those falls was 0.4 eV (17% of the gap), and the largest 1.9 eV. Counting unstable charges too, 27 of 424 states fell by over 0.1 eV. This record's values include no such further random structures.", "To scale any error here, 0.1 eV is 4.4% of this crystal's gap in HSE06. The tests and other runs of ours that the methods' notes cite mostly used earlier builds of the programs."], "on r²SCAN": ["Aligned by the mean electrostatic potential, HSE06's valence-band top lies 0.26 eV below r²SCAN's, and its conduction-band bottom 0.14 eV above r²SCAN's, whose gap is 1.89 eV with the supercell's settings. Unless it is said below, a deep level stays put while those edges move, so its depth changes by that edge's shift.", "With r²SCAN, VASP also relaxed the states that are stable or nearly so in a larger supercell, of 96 atoms whose images lie 13.4 Å apart, and corrected them likewise. That changed their energies by 0.00 eV at +1, +0.04 eV at 0 and −0.01 eV at −1. The results include those changes, while the structures and the relaxation that follows a capture are the first cell's. Any other charge takes the change of the nearest one that was repeated. Counting from the valence-band top, the first cell alone gave (+1/0) at 1.42 eV; (0/−1) at 2.08 eV.", "Where one more hole or electron leaves the structure and the other spins much as they were, the number of such carriers that are taken to move with their band edge grows by at most one, and beyond the stable charges it doesn't fall. ", "At a charge of +1, it has 4 P at 2.50 Å, where Al had 4 P at 2.36 Å. At a charge of 0, with one unpaired electron and 72% of the atoms' spin on one Zr, it has 4 P at 2.53 Å, where Al had 4 P at 2.36 Å. At a charge of −1, with two unpaired electrons and 66% of the atoms' spin on one Zr, it has 4 P at 2.53 Å, where Al had 4 P at 2.36 Å.", "These energies put the crystal 3 meV per atom above its competing phases of other formulas, which is within the functional's error, so it is taken as level with them, which narrows the chemical potentials' range or fixes them.", "At a charge of 0 the defect can capture a hole from the valence-band top, which frees 1.46 eV. The atoms then move, by 1.1 amu^½ Å in mass-weighted distance, and give 0.10 eV to phonons, so the emission peaks at 1.36 eV. Of that relaxation, 0.05 eV is the correction for the cell's size, mostly for the ions' polarisation beyond it. The motion and its forces are only those within the cell. They relax too little within the cell for the phonons' energy to be told from noise, but by a classical estimate the band is 0.17 eV wide at half its height at 300 K. As it came, that energy is 34 meV, for a Huang–Rhys factor of 3.0, which is only for information. The two states' parabolas cross 4.5 eV up, which is the classical barrier to capture without light. Any error in HSE06's gap passes into these energies. This isn't the light of a transition within Zr's own d or f shells, which wasn't calculated. With so little relaxation the barrier can't be told from noise either. In our tests of an earlier version of this method in GaN, emission peaks were 0.15 to 0.9 eV too low, or 4 to 26% of its gap.", "Where Zr has a partly filled d or f shell, its levels are less sure, since r²SCAN misplaces such a shell.", "With the Fermi level at the valence-band top, the formation energy is 10.66 eV at a charge of −3. By these runs that charge is never stable, and in a larger cell the defect may not keep it.", "At a charge of −2, where it isn't stable, the last carriers may be the band's own, which only so small a cell holds near the defect.", "The chemical potentials rest on energies at 0 K in r²SCAN, by our DFT code, of the elements, the host and any competing phases, each relaxed within its symmetry and searched for lower magnetic states in small cells. Those phases were picked from lists of known and predicted crystals by earlier calculations and learned potentials' estimates, so one may have been missed. Unmeasured cells that seem to be only the host with a little of the guest weren't counted.", "The formation energy depends only on the difference between the two chemical potentials, and other pairs may give the same."], "on HSE06": ["Our DFT code then relaxed the perfect cell and five of the defect's structures in HSE06, on the same lattice. The perfect cell's atoms hardly moved. The valence-band top and the gap of 2.29 eV are HSE06's by our DFT code for the crystal's own cell, whose atoms were relaxed likewise, but on a k-mesh and with its symmetry kept. That hardly changed the gap.", "At each structure's end our DFT code searched for a lower electronic state, with the net spin free. The atoms were held in that search, so it can miss a state that is lower only once they have moved. At a charge of −3 it found a state 0.08 eV lower, with a net moment of 0.0 μB, which isn't counted, since a carrier is in a band or a wide orbital there, which gains too much by exchange with itself in so small a cell.", "With r²SCAN, VASP also relaxed the states that are stable or nearly so in a larger supercell, of 96 atoms whose images lie 13.4 Å apart, and corrected them likewise. That changed their energies by 0.00 eV at +1, +0.04 eV at 0 and −0.01 eV at −1. HSE06 wasn't run in that cell, and its energies at those charges are given the same changes. Any other charge takes the change of the nearest one that was repeated.", "As the Fermi level rises through the gap, the defect's charge goes from +1 to 0, then −1. (+1/0) lies 1.43 eV above the valence-band top and 0.86 eV below the conduction-band bottom. (0/−1) lies 2.11 eV above the valence-band top and 0.18 eV below the conduction-band bottom.", "Counting from the valence-band top, the study from r²SCAN's energies, in the same gap, has (+1/0) at 1.46 eV; (0/−1) at 2.03 eV.", "At a charge of +1, it has 4 P at 2.50 Å, where Al had 4 P at 2.36 Å. At a charge of 0, with one unpaired electron and 61% of the atoms' spin on one Zr, it has 4 P at 2.51 Å, where Al had 4 P at 2.36 Å. At a charge of −1, with two unpaired electrons and 53% of the atoms' spin on one Zr, it has 4 P at 2.51 Å, where Al had 4 P at 2.36 Å.", "The defect's own relaxation in HSE06 gained 0.00 eV at +1, 0.00 eV at 0, 0.01 eV at −1, 0.01 eV at −2 and 0.01 eV at −3.", "At a charge of 0 the defect can capture a hole from the valence-band top, which frees 1.43 eV. The atoms then move, by 1.2 amu^½ Å in mass-weighted distance, and give 0.11 eV to phonons, so the emission peaks at 1.32 eV. Of that relaxation, 0.05 eV is the correction for the cell's size, mostly for the ions' polarisation beyond it. The motion and its forces are only those within the cell. They relax too little within the cell for the phonons' energy to be told from noise, but by a classical estimate the band is 0.18 eV wide at half its height at 300 K. As it came, that energy is 31 meV, for a Huang–Rhys factor of 3.6, which is only for information. The two states' parabolas cross 4.0 eV up, which is the classical barrier to capture without light. Any error in HSE06's gap passes into these energies. This isn't the light of a transition within Zr's own d or f shells, which wasn't calculated. With so little relaxation the barrier can't be told from noise either. This hybrid's light, as it's calculated here, wasn't checked against measurement.", "Where Zr has a partly filled d or f shell, its levels are less sure, since its starting structures and spins come from semilocal functionals, and a hybrid too can misplace such a shell."], "on DD-RSH-CAM": ["Our DFT code then relaxed the perfect cell and five of the defect's structures in DD-RSH-CAM, on the same lattice. The perfect cell's atoms moved by up to 0.01 Å, which gained 0.01 eV, and the defect's structures were given the same moves beforehand. The valence-band top and the gap of 2.38 eV are DD-RSH-CAM's by our DFT code for the crystal's own cell, whose atoms were relaxed likewise, but on a k-mesh and with its symmetry kept. That widened the gap by 0.01 eV. DD-RSH-CAM's share of exact exchange falls from 100% at short range to 11% at long range, which is the inverse of the crystal's electronic permittivity, and is half way between at 0.4 Å.", "At each structure's end our DFT code searched for a lower electronic state, with the net spin free. The atoms were held in that search, so it can miss a state that is lower only once they have moved. At a charge of −3 it found a state 0.08 eV lower, with a net moment of 0.0 μB, which isn't counted, since a carrier is in a band or a wide orbital there, which gains too much by exchange with itself in so small a cell.", "With r²SCAN, VASP also relaxed the states that are stable or nearly so in a larger supercell, of 96 atoms whose images lie 13.4 Å apart, and corrected them likewise. That changed their energies by 0.00 eV at +1, +0.04 eV at 0 and −0.01 eV at −1. DD-RSH-CAM wasn't run in that cell, and its energies at those charges are given the same changes. Any other charge takes the change of the nearest one that was repeated.", "As the Fermi level rises through the gap, the defect's charge goes from +1 to 0, then −1. (+1/0) lies 1.53 eV above the valence-band top and 0.85 eV below the conduction-band bottom. (0/−1) lies 2.18 eV above the valence-band top and 0.19 eV below the conduction-band bottom.", "Counting from the valence-band top, the study from r²SCAN's energies, in HSE06's gap of 2.3 eV, has (+1/0) at 1.46 eV; (0/−1) at 2.03 eV. That puts (+1/0) 0.83 eV and (0/−1) 0.25 eV below HSE06's conduction-band bottom.", "At a charge of +1, it has 4 P at 2.51 Å, where Al had 4 P at 2.35 Å. At a charge of 0, with one unpaired electron and 60% of the atoms' spin on one Zr, it has 4 P at 2.51 Å, where Al had 4 P at 2.35 Å. At a charge of −1, with two unpaired electrons and 52% of the atoms' spin on one Zr, it has 4 P at 2.51 Å, where Al had 4 P at 2.35 Å.", "The defect's own relaxation in DD-RSH-CAM gained 0.00 eV at +1, 0.00 eV at 0, 0.00 eV at −1, 0.01 eV at −2 and 0.01 eV at −3.", "At a charge of 0 the defect can capture a hole from the valence-band top, which frees 1.53 eV. The atoms then move, by 1.2 amu^½ Å in mass-weighted distance, and give 0.11 eV to phonons, so the emission peaks at 1.42 eV. Of that relaxation, 0.05 eV is the correction for the cell's size, mostly for the ions' polarisation beyond it. The motion and its forces are only those within the cell. They relax too little within the cell for the phonons' energy to be told from noise, but by a classical estimate the band is 0.18 eV wide at half its height at 300 K. As it came, that energy is 31 meV, for a Huang–Rhys factor of 3.5, which is only for information. The two states' parabolas cross 4.6 eV up, which is the classical barrier to capture without light. Any error in DD-RSH-CAM's gap passes into these energies. This isn't the light of a transition within Zr's own d or f shells, which wasn't calculated. With so little relaxation the barrier can't be told from noise either. This hybrid's light, as it's calculated here, wasn't checked against measurement.", "Where Zr has a partly filled d or f shell, its levels are less sure, since its starting structures and spins come from semilocal functionals, and a hybrid too can misplace such a shell."]}, "run_times": ["HSE06 single point, with a search for lower states, in our DFT code, 2 runs (48 atoms): 34 to 96 s each on 8 vCPUs (AMD EPYC).", "HSE06 relaxation, with a search for lower states, in our DFT code, 6 runs (48 atoms): 35 to 402 s each on 8 vCPUs (AMD EPYC, Intel Xeon).", "HSE06 band edges of the host in our DFT code (8 atoms): 6 s on 16 vCPUs (AMD EPYC).", "HSE06 relaxation of the host's own cell in our DFT code (8 atoms): 9 s on 8 vCPUs (AMD EPYC).", "HSE06 band edges of the host in our DFT code (8 atoms): 7 s on 8 vCPUs (AMD EPYC).", "DD-RSH-CAM single point, with a search for lower states, in our DFT code, 2 runs (48 atoms): 45 to 88 s each on 8 vCPUs (AMD EPYC).", "DD-RSH-CAM relaxation, with a search for lower states, in our DFT code, 6 runs (48 atoms): 55 to 351 s each on 8 vCPUs (AMD EPYC, Intel Xeon).", "DD-RSH-CAM band edges of the host in our DFT code (8 atoms): 7 s on 16 vCPUs (AMD EPYC).", "DD-RSH-CAM relaxation of the host's own cell in our DFT code (8 atoms): 35 s on 8 vCPUs (Intel Xeon).", "DD-RSH-CAM band edges of the host in our DFT code (8 atoms): 15 s on 8 vCPUs (AMD EPYC).", "HSE06 single point of a reference in our DFT code, 2 runs (1 to 2 atoms): 11 to 18 s each on 8 vCPUs (AMD EPYC).", "r²SCAN single point, with a search for lower states, in our DFT code, 4 runs (48 atoms): 22 to 58 s each on 8 vCPUs (AMD EPYC, Intel Xeon).", "r²SCAN single point of a reference in our DFT code, 2 runs (1 to 2 atoms): 7 to 13 s each on 8 vCPUs (Intel Xeon).", "G₀W₀ of the host in our DFT code (8 atoms): 8 s on 16 vCPUs (AMD EPYC).", "G₀W₀ of a doped supercell in our DFT code (48 atoms): 143 s on 16 vCPUs (Intel Xeon)."]}